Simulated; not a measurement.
{"formula": "Ac4PdO7", "space_group": "C2/m", "property": "phonon spectrum", "method": {"name": "harmonic phonons by finite displacements in r²SCAN", "program": "Our DFT code for the forces and phonopy 4.13 for the interpolation, with our own scripts for the force constants and sums", "known_error": "In our tests of r²SCAN, 11 of 136 crystals with a measured structure had an imaginary mode, and in 7 crystals whose lowest mode was at 20i to 73i cm⁻¹, VASP's lay within 9 cm⁻¹ of it."}, "notes": ["The force constants are from frozen waves at 6 distinct wavevectors, on a superlattice that is at least 8 Å across.", "The LO–TO splitting is from Born charges and ε∞ found by perturbation theory in our DFT code with r²SCAN.", "The optical frequencies at Γ are without the shift of the longitudinal modes.", "The zone's boundary is listed only where a wave doubles the cell.", "The dispersion's lines are in the reciprocal axes of the conventional cell, and run from Γ up to the wave that doubles the primitive cell. A point with * is interpolated, which is least sure for the lowest branches, and can make a real mode imaginary. At ζ = 0 the longitudinal modes have their shift for that direction. On a superlattice under 10 Å across, a low mode with * can be off by half or more, as one was in our test of HfVGe.", "A negative frequency is an imaginary one.", "Wavevectors q are in the reciprocal axes of the conventional cell.", "The vibrations are calculated without spin–orbit coupling, which can shift them with such heavy atoms."], "caution": "Some of these results are doubtful; see the notes after them.", "structure": {"cell": {"a": 13.926, "b": 4.163, "c": 9.623, "beta": 132.91}, "sites": [["Pd", "2a", 0, 0, 0], ["Ac", "4i", 0.2539, 0, 0.8454], ["Ac", "4i", 0.4173, 0, 0.6183], ["O", "2b", 0, 0.5, 0], ["O", "4i", 0.0855, 0, 0.8924], ["O", "4i", 0.2049, 0, 0.556], ["O", "4i", 0.3683, 0, 0.3036]], "relaxed_in": "r²SCAN", "starting_structure": "a calculated one from the Alexandria database"}, "values": {"has_imaginary_modes": true, "most_imaginary_frequency_cm-1": -126, "most_imaginary_at": "q = (1/2, 1/2, 1/2)", "highest_frequency_cm-1": 595, "optical_frequencies_at_gamma_cm-1": [-55, 65, 79, 81, 85, 92, 98, 110, 112, 132, 136, 146, 156, 208, 229, 246, 254, 259, 282, 284, 319, 328, 330, 332, 379, 394, 399, 407, 431, 460, 488, 488, 521], "highest_longitudinal_frequency_at_gamma_cm-1": 572, "frequencies_at_zone_boundary_cm-1": {"q = (1/2, 1/2, 1/2)": [-126, 69, 72, 78, 82, 90, 100, 107, 108, 126, 136, 143, 153, 157, 166, 197, 198, 228, 238, 239, 273, 284, 291, 302, 305, 316, 341, 352, 377, 433, 440, 481, 483, 521, 523, 595], "q = (1/2, 1/2, 0)": [-119, 67, 79, 82, 86, 86, 99, 103, 107, 125, 134, 142, 155, 155, 168, 192, 197, 213, 246, 254, 273, 281, 290, 296, 305, 329, 338, 351, 376, 429, 448, 476, 484, 514, 528, 595], "q = (1, 0, 0)": [-70, 50, 60, 60, 66, 80, 84, 86, 93, 99, 108, 111, 128, 138, 139, 153, 207, 233, 234, 257, 277, 304, 306, 308, 327, 349, 362, 374, 394, 400, 420, 443, 460, 481, 538, 540], "q = (0, 0, 1/2)": [-67, 44, 50, 53, 55, 78, 84, 87, 99, 106, 110, 118, 132, 138, 141, 148, 192, 242, 242, 263, 277, 291, 301, 317, 330, 338, 351, 374, 398, 399, 434, 460, 472, 500, 511, 524], "q = (1, 0, 1/2)": [-44, 49, 52, 57, 58, 84, 86, 89, 92, 94, 98, 104, 109, 122, 160, 163, 201, 233, 257, 265, 279, 289, 295, 315, 340, 341, 356, 367, 394, 394, 418, 460, 476, 476, 537, 541]}, "dispersion_cm-1": {"(ζ, 0, 0)": {"ζ = 0": [-55, 0, 0, 0, 65, 79, 81, 91, 92, 98, 110, 112, 132, 138, 146, 158, 208, 230, 246, 259, 282, 284, 319, 326, 328, 332, 379, 393, 394, 399, 408, 450, 460, 489, 521, 534], "ζ = 1/2*": [-66, 33, 39, 64, 72, 73, 78, 82, 95, 98, 107, 114, 124, 135, 151, 155, 194, 240, 252, 256, 286, 289, 295, 321, 338, 341, 370, 377, 393, 394, 427, 443, 460, 487, 530, 534], "ζ = 1": [-70, 50, 60, 60, 66, 80, 84, 86, 93, 99, 108, 111, 128, 138, 139, 153, 207, 233, 234, 257, 277, 304, 306, 308, 327, 349, 362, 374, 394, 400, 420, 443, 460, 481, 538, 540]}, "(0, ζ, 0)": {"ζ = 0": [-55, 0, 0, 0, 65, 79, 83, 85, 92, 98, 112, 125, 132, 136, 146, 156, 208, 229, 246, 254, 259, 282, 317, 319, 330, 332, 363, 393, 397, 399, 407, 431, 488, 489, 521, 572], "ζ = 1/2*": [-119, 73, 78, 79, 90, 95, 95, 97, 103, 125, 142, 147, 149, 152, 165, 193, 197, 225, 234, 256, 264, 286, 286, 295, 305, 331, 345, 347, 377, 426, 454, 475, 479, 521, 525, 595], "ζ = 1": [-70, 50, 60, 60, 66, 80, 84, 86, 93, 99, 108, 111, 128, 138, 139, 153, 207, 233, 234, 257, 277, 304, 306, 308, 327, 349, 362, 374, 394, 400, 420, 443, 460, 481, 538, 540]}, "(0, 0, ζ)": {"ζ = 0": [-36, 0, 0, 0, 65, 79, 81, 92, 98, 110, 112, 115, 132, 136, 146, 156, 208, 245, 246, 258, 282, 284, 319, 320, 328, 332, 336, 379, 393, 399, 426, 460, 488, 489, 519, 521], "ζ = 1/4*": [-56, 24, 28, 46, 67, 75, 84, 87, 96, 110, 111, 120, 129, 138, 143, 153, 199, 244, 249, 254, 283, 287, 306, 321, 326, 337, 346, 376, 396, 399, 430, 460, 479, 496, 515, 523], "ζ = 1/2": [-67, 44, 50, 53, 55, 78, 84, 87, 99, 106, 110, 118, 132, 138, 141, 148, 192, 242, 242, 263, 277, 291, 301, 317, 330, 338, 351, 374, 398, 399, 434, 460, 472, 500, 511, 524]}}, "density_of_states": {"bin_width_cm-1": 40, "percent_of_modes": [1, 9, 15, 13, 4, 5, 8, 10, 7, 5, 4, 6, 4, 4, 2], "percent_imaginary": 2.8}, "mean_frequency_cm-1": null, "zero_point_energy_meV_per_atom": null, "vibrational_entropy_J_per_K_mol_atoms": null, "isochoric_heat_capacity_J_per_K_mol_atoms": null}, "ground_state": {"method": "r²SCAN", "program": "our DFT code", "energy_above_hull_meV_per_atom": 0, "magnetic_order": "none"}, "notes_on_the_results": {"notes": ["There are imaginary modes at 6 of the 6 wavevectors that were calculated. The lowest calculated mode is 126i cm⁻¹ at q = (1/2, 1/2, 1/2). It has 95% of its kinetic energy on O, and moves the atoms mostly along c. O moves furthest. So the crystal would distort at 0 K, unless zero-point motion prevents it. Heat can make such a structure stable, which harmonic phonons can't show.", "The sums over the modes don't count as values, since they need every mode to be real. With every imaginary mode, which is 2.8% of all, taken as a real one of the same size, the sums over the zone give a mean frequency of 248 cm⁻¹, a zero-point energy of 46.2 meV per atom, and at 298 K an entropy of 27.7 and a heat capacity of 21.6 J/(K·mol of atoms).", "The remaining notes are on the crystal's structure and ground state.", "In our tests on compounds of Rh, Ir, Pd, Pt or Au with oxygen or a halogen, so narrow a gap in r²SCAN was typically 45 to 65% narrower than HSE06's, which may itself be too wide."]}, "run_times": {"this_property": ["Our DFT code, r²SCAN single point, 110 runs: from 37 s (12 atoms, 320 k-points) to 10 min (24 atoms, 160 k-points) on 16 vCPUs, summing to 4.9 h.", "Our DFT code, r²SCAN DFPT permittivity and Born charges with their ground state (12 atoms, 120 k-points, 480-point k-mesh for the field's response in a reduced basis): 8.4 min on 16 vCPUs (Intel Xeon).", "phonopy, phonon spectrum and thermal properties from given force constants (12 atoms): 13 s on 4 vCPUs (Intel Xeon).", "phonopy, phonon density of states from given force constants (12 atoms): 7 s on 4 vCPUs (Intel Xeon).", "phonopy, phonon dispersion from given force constants (12 atoms): 3 s on 4 vCPUs (Intel Xeon).", "Together these used 80 vCPU-hours."]}}